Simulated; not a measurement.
{"formula": "NaSr3SbO6", "space_group": "R-3c", "property": "spin–orbit splittings at the band edges", "method": {"name": "r²SCAN with spin–orbit coupling", "program": "dft", "known_error": "In our tests on 11 semiconductors with no atom heavier than tellurium, r²SCAN's split-off energies were typically 5% under the measured ones (in Carrier and Wei, arXiv:cond-mat/0403409), while its gaps are usually too narrow, and its spin splittings have had only one test against measurement (Sakano et al., arXiv:1205.3005)."}, "notes": ["The bands, and so the gap, were made self-consistent with spin–orbit coupling, with no atom moved.", "The crystal has an inversion, which with time reversal keeps every level twofold, so no band's spins are split.", "Coordinates of k are in the reciprocal axes of the conventional cell.", "The remaining notes are on the crystal's structure and ground state.", "The gap in r²SCAN is typically 20 to 30% too narrow, by our tests."], "structure": {"cell": {"a": 9.777, "c": 11.587}, "sites": [["Na", "6a", 0, 0, 0.25], ["Sr", "18e", 0.3511, 0, 0.25], ["Sb", "6b", 0, 0, 0], ["O", "36f", 0.0249, 0.179, 0.4002]], "relaxed_in": "r²SCAN", "starting_structure": "a calculated one from the Materials Project"}, "values": {"r²SCAN_gap_without_the_coupling_eV": 3.81, "r²SCAN_gap_with_the_coupling_eV": 3.81, "valence_top_at": "zone-boundary point k = (0.5, 0.5, 0)", "conduction_bottom_at": "Γ", "valence_spin_splitting_meV": 0, "valence_spin_splitting_coefficient_α_eV_Å": 0, "conduction_spin_splitting_meV": 0, "conduction_spin_splitting_coefficient_α_eV_Å": 0}, "ground_state": {"method": "r²SCAN", "program": "dft", "energy_above_hull_meV_per_atom": 0, "magnetic_order": "none"}, "notes_on_the_results": {"notes": ["Without the coupling, neither edge is a threefold level that lies clear of the other bands, so no split-off energy is given."]}, "run_times": {"this_property": ["r²SCAN+SOC single point with band energies (22 atoms, 32 k-points, with a search for the band edges over many further k-points): 13 s on 16 vCPUs (AMD EPYC)."]}}